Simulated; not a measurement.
{"formula": "Ce2Fe2O3S2", "space_group": "I4/mmm", "property": "lattice thermal conductivity", "of": {"temperature_K": 300}, "method": {"name": "harmonic phonons by finite displacements in r²SCAN", "program": "The DFT code for the forces and phonopy 4.13 for the interpolation, with our own scripts for the force constants and sums"}, "notes": ["Its magnetic state has less symmetry than its space group, as has any distortion that comes with it, which can split modes, and where it makes two kinds of one named point, the softer is listed.", "The electrons are smeared by 0.15 eV, which weakens any anomaly that comes from the Fermi surface.", "The k-points can move a metal's low modes far: in our tests a denser mesh raised one by half in one metal, and made a large imaginary one real in another.", "r²SCAN can invent an imaginary mode in a magnetic metal: in our test it gave a stable ferromagnet (hcp Co) a large one, in two programs.", "Wavevectors q are in the reciprocal axes of the conventional cell.", "The remaining notes are on the crystal's structure and ground state.", "r²SCAN leaves the 4f electron of trivalent Ce at the Fermi level, which can make an insulator a metal. A partly filled 4f shell has several states in r²SCAN, and a calculation can end in one that is up to 0.1 eV per atom above the lowest.", "Without a U, r²SCAN can turn an insulating oxide or halide with moments into a metal.", "r²SCAN can give a metal moments that are too large, or that the real one lacks, and can choose the wrong order.", "r²SCAN puts the magnetic metals Cr, Fe and Co too low in energy beside many of their compounds, so this crystal's energy above the hull may be too high."], "caution": "Some of these results are doubtful; see the notes after them.", "structure": {"cell": {"a": 3.996, "c": 17.335}, "sites": [["Ce", "4e", 0, 0, 0.1792], ["Fe", "4c", 0, 0.5, 0], ["O", "2a", 0, 0, 0], ["O", "4d", 0, 0.5, 0.25], ["S", "4e", 0, 0, 0.4042]], "relaxed_in": "r²SCAN", "starting_structure": "a calculated one from the Materials Project"}, "values": {"conductivity_W_per_m_K": null}, "ground_state": {"method": "r²SCAN", "program": "dft", "energy_above_hull_meV_per_atom": 67, "magnetic_order": "ferrimagnetic"}, "notes_on_the_results": {"notes": ["No conductivity was calculated, since the Boltzmann equation needs every phonon to be real.", "Harmonic force constants are symmetric, but those from this crystal's frozen waves depart from that by up to 4.3 eV/Å², where under 0.01 is usual. So the waves' forces are unsound, perhaps because the electrons didn't keep one state as the atoms moved, and they don't show whether the crystal would distort. None of the spectrum's numbers counts as a value.", "The imaginary modes weren't calculated again with more k-points, although too few can make one where the bands are steep.", "There are imaginary modes at 5 of the 5 wavevectors that were calculated. The lowest calculated mode is 308i cm⁻¹ at q = (1/2, 1/2, 0). It has 87% of its kinetic energy on O and 12% on Fe, and moves the atoms mostly perpendicular to c. O moves furthest.", "The remaining notes are on the crystal's structure and ground state.", "A distortion to a lower symmetry shifts atoms by up to 0.04 Å, which is averaged out in the structure that is given."], "on_the_method": {"known_error": "This calculation's forces are unsound, so the errors that the method had in our tests don't apply to it."}}, "run_times": {"this_property": ["r²SCAN single point, 77 runs (spin-polarised): from 75 s (9 atoms, 480 k-points) to 26 min (18 atoms, 240 k-points) on 16 vCPUs, summing to 17 h.", "r²SCAN single point (18 atoms, 240 k-points, spin-polarised): 14 min on 32 vCPUs (Intel Xeon).", "r²SCAN single point, with its SCF unconverged, 11 runs (18 atoms, 240 k-points, spin-polarised): 8.2 to 26 min each on 16 vCPUs, summing to 3.4 h.", "phonopy, phonon spectrum and thermal properties from given force constants (9 atoms): 2 s on 4 vCPUs (AMD EPYC).", "phonopy, phonon density of states from given force constants (9 atoms): 1 s on 4 vCPUs (AMD EPYC).", "Together these used 330 vCPU-hours."]}}